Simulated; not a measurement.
{"series": "F on the dangling bonds in a stack of HfO₂/SiO₂ on Si₀.₅Ge₀.₅(001)", "what_changes": "the site", "about": "These values are gathered from the members' own records, and the series may have further members that aren't given here. A pair of members is compared in the methods that have both. The methods disagree on it if two put it in opposite orders, each by more than any stated margin, and it's otherwise too close to tell if one is within that margin. Signs are counted likewise. A percentage is null where the mean size is within the margin. Agreement between methods doesn't show that they're right.", "quantities": [{"quantity": "the binding energy against the free atoms or radicals, in eV, with the Fermi level at mid-gap in Si₀.₅Ge₀.₅", "methods_and_checks": ["Plane-wave PAW DFT, with waves that fade out about a cutoff of 510 eV and end at 561, the one k-point (¼, ¼, ¼) and 0.01 eV of Gaussian smearing. The meta-GGA r²SCAN and the screened hybrid HSE06 each relaxed all the atoms, at a fixed lattice. The learned potential PET-MAD proposed the forms. Each defect is in its lowest held charge, and a group such as OH is whole unless a note says otherwise. A layer's band edges are calculated apart, in the same functional on a k-mesh, and lined up by the potential at its inner atoms. They are the bulk material's, and lack a thin layer's confinement, though a monolayer's are those of the lone sheet. A crystal's have r²SCAN's shift from spin–orbit coupling, which nothing else has, and a glass's lie in the tails of its bands. Against 10 measured activation energies of H₂'s reaction with dangling bonds and of the H's loss, with zero-point terms, HSE06 was 0.35 eV off on average (16% of their size). That missed our marks, but beat predicting no change between like cases. The others' mean misses were: HISS 0.36 eV (17%), r²SCAN 0.39 eV (18%). At the Si and Ge of a channel, its barriers counted from H₂ in the gas were on average 0.33 eV too low (21%), and its energies to free an H atom 0.48 eV too high (18%). Some of the measured barriers count from H₂ dissolved in the oxide, which could move that first error by 0.1 eV (6%) either way. Those are all in Si, SiGe, SiC or SiO₂, and no other material's, passivant's or step's energy was checked. r²SCAN's anharmonic X–H stretches were on average 2.6% from 12 measured ones, some of them on free surfaces. That failed our check, as it did no better between like cases than predicting no change. Against 10 measured levels of dangling bonds at Si and SiC under SiO₂, HSE06 was 0.58 eV off on average (28% of the gap). That failed our check, as it did no better between like cases than predicting no change. On Si its +1/0 levels were on average 0.31 eV too low (28%), and its 0/−1 levels 0.13 eV too high (12%). On SiC those of a C adatom over a second-layer C, which may not be the measured centre, were 2.01 eV too high (62%). Against 46 measured levels of main-group defects in bulk crystals, placed in the middle of such stacks' channels, HSE06 gave a value for 43, and was 0.13 eV off on average (7% of the gap). That missed our marks, but beat predicting no change between like cases. Against 24 measured levels of transition metals placed likewise, HSE06 was 0.18 eV off on average (13% of the gap). That passed our check. Against 9 measured levels in insulators, which are less surely assigned, HSE06 gave a value for 7, and was 0.54 eV off on average (8% of the insulator's calculated gap), mostly too low. That missed our marks, but beat predicting no change between like cases. Against 36 measured valence offsets at insulators, HSE06 was 0.73 eV off on average (36% of their size), mostly too low. That missed our marks, but beat predicting no change between like cases. HSE06's isotropic hyperfine couplings were a median of 22% from 9 measured ones. That missed our marks, but beat predicting no change between like cases. For HfO₂/SiO₂ on Si₀.₅Ge₀.₅(001), the HSE06 barrier for holes from amorphous HfO₂ into amorphous SiO₂, as a mean over its interfaces, is 0.54 eV (53%) under the median of 2 laboratories' measurements. For HfO₂/SiO₂ on Si₀.₅Ge₀.₅(001), the HSE06 barrier for electrons from Si₀.₅Ge₀.₅ into amorphous SiO₂, as a mean over its interfaces, is 0.75 eV (24%) under one laboratory's measurement. "], "members": [{"member": "a dangling bond on Si, backed by one Ge, one O and one Si, at H102, 0.6 Å into the Si₀.₅Ge₀.₅ from interface 1, the upper (001) face of Si₀.₅Ge₀.₅ under SiO₂", "note": "The stack was built round an H atom at this site, so a larger passivant may have less room than one that was there as the insulator grew.", "HSE06": 5.98, "HISS": 6.11, "r²SCAN": 6.15}, {"member": "a dangling bond on Si, backed by one Ge, one O and one Si, at H114, 0.4 Å into the Si₀.₅Ge₀.₅ from interface 4, the lower (001) face of Si₀.₅Ge₀.₅ under SiO₂", "note": "The stack was built round an H atom at this site, so a larger passivant may have less room than one that was there as the insulator grew.", "HSE06": 6.23, "HISS": 6.36, "r²SCAN": 6.36}, {"member": "a dangling bond on Si, backed by two Si and one Ge, at H104, 0.6 Å into the Si₀.₅Ge₀.₅ from interface 1, the upper (001) face of Si₀.₅Ge₀.₅ under SiO₂", "note": "At mid-gap HSE06 has the charge −1 when bare, and 0 with the passivant. The stack was built round an H atom at this site, so a larger passivant may have less room than one that was there as the insulator grew.", "HSE06": 5.61, "HISS": 5.78, "r²SCAN": 5.68}, {"member": "a dangling bond on Si, backed by two Si and one Ge, at H116, 0.6 Å into the Si₀.₅Ge₀.₅ from interface 4, the lower (001) face of Si₀.₅Ge₀.₅ under SiO₂", "note": "At mid-gap HSE06 has the charge −1 when bare, and 0 with the passivant. The stack was built round an H atom at this site, so a larger passivant may have less room than one that was there as the insulator grew.", "HSE06": 5.27, "HISS": 5.48, "r²SCAN": 5.39}], "agreement": {"margin": 0.05, "all methods": {"on_each_member's_sign": {"agree": 4, "disagree": 0}, "on_each_pair's_order": {"agree": 6, "disagree": 0}}, "HISS against HSE06": {"on_each_member's_sign": {"agree": 4, "disagree": 0}, "on_each_pair's_order": {"agree": 6, "disagree": 0}, "mean_difference": 0.16, "mean_absolute_difference_as_percent_of_the_mean_size": 2.8, "mean_absolute_difference_in_changes_between_members_as_percent_of_their_mean_size": 8.6}, "r²SCAN against HSE06": {"on_each_member's_sign": {"agree": 4, "disagree": 0}, "on_each_pair's_order": {"agree": 6, "disagree": 0}, "mean_difference": 0.122, "mean_absolute_difference_as_percent_of_the_mean_size": 2.1, "mean_absolute_difference_in_changes_between_members_as_percent_of_their_mean_size": 9.5}}}, {"quantity": "the energy that passivation takes up, in eV, with atoms exchanged with their elements and the Fermi level at mid-gap in Si₀.₅Ge₀.₅", "methods_and_checks": ["Plane-wave PAW DFT, with waves that fade out about a cutoff of 510 eV and end at 561, the one k-point (¼, ¼, ¼) and 0.01 eV of Gaussian smearing. The meta-GGA r²SCAN and the screened hybrid HSE06 each relaxed all the atoms, at a fixed lattice. The learned potential PET-MAD proposed the forms. Each defect is in its lowest held charge, and a group such as OH is whole unless a note says otherwise. A layer's band edges are calculated apart, in the same functional on a k-mesh, and lined up by the potential at its inner atoms. They are the bulk material's, and lack a thin layer's confinement, though a monolayer's are those of the lone sheet. A crystal's have r²SCAN's shift from spin–orbit coupling, which nothing else has, and a glass's lie in the tails of its bands. Against 10 measured activation energies of H₂'s reaction with dangling bonds and of the H's loss, with zero-point terms, HSE06 was 0.35 eV off on average (16% of their size). That missed our marks, but beat predicting no change between like cases. The others' mean misses were: HISS 0.36 eV (17%), r²SCAN 0.39 eV (18%). At the Si and Ge of a channel, its barriers counted from H₂ in the gas were on average 0.33 eV too low (21%), and its energies to free an H atom 0.48 eV too high (18%). Some of the measured barriers count from H₂ dissolved in the oxide, which could move that first error by 0.1 eV (6%) either way. Those are all in Si, SiGe, SiC or SiO₂, and no other material's, passivant's or step's energy was checked. r²SCAN's anharmonic X–H stretches were on average 2.6% from 12 measured ones, some of them on free surfaces. That failed our check, as it did no better between like cases than predicting no change. Against 10 measured levels of dangling bonds at Si and SiC under SiO₂, HSE06 was 0.58 eV off on average (28% of the gap). That failed our check, as it did no better between like cases than predicting no change. On Si its +1/0 levels were on average 0.31 eV too low (28%), and its 0/−1 levels 0.13 eV too high (12%). On SiC those of a C adatom over a second-layer C, which may not be the measured centre, were 2.01 eV too high (62%). Against 46 measured levels of main-group defects in bulk crystals, placed in the middle of such stacks' channels, HSE06 gave a value for 43, and was 0.13 eV off on average (7% of the gap). That missed our marks, but beat predicting no change between like cases. Against 24 measured levels of transition metals placed likewise, HSE06 was 0.18 eV off on average (13% of the gap). That passed our check. Against 9 measured levels in insulators, which are less surely assigned, HSE06 gave a value for 7, and was 0.54 eV off on average (8% of the insulator's calculated gap), mostly too low. That missed our marks, but beat predicting no change between like cases. Against 36 measured valence offsets at insulators, HSE06 was 0.73 eV off on average (36% of their size), mostly too low. That missed our marks, but beat predicting no change between like cases. HSE06's isotropic hyperfine couplings were a median of 22% from 9 measured ones. That missed our marks, but beat predicting no change between like cases. For HfO₂/SiO₂ on Si₀.₅Ge₀.₅(001), the HSE06 barrier for holes from amorphous HfO₂ into amorphous SiO₂, as a mean over its interfaces, is 0.54 eV (53%) under the median of 2 laboratories' measurements. For HfO₂/SiO₂ on Si₀.₅Ge₀.₅(001), the HSE06 barrier for electrons from Si₀.₅Ge₀.₅ into amorphous SiO₂, as a mean over its interfaces, is 0.75 eV (24%) under one laboratory's measurement. "], "members": [{"member": "a dangling bond on Si, backed by one Ge, one O and one Si, at H102, 0.6 Å into the Si₀.₅Ge₀.₅ from interface 1, the upper (001) face of Si₀.₅Ge₀.₅ under SiO₂", "note": "The stack was built round an H atom at this site, so a larger passivant may have less room than one that was there as the insulator grew.", "HSE06": -5.2, "HISS": -5.46, "r²SCAN": -5.3}, {"member": "a dangling bond on Si, backed by one Ge, one O and one Si, at H114, 0.4 Å into the Si₀.₅Ge₀.₅ from interface 4, the lower (001) face of Si₀.₅Ge₀.₅ under SiO₂", "note": "The stack was built round an H atom at this site, so a larger passivant may have less room than one that was there as the insulator grew.", "HSE06": -5.45, "HISS": -5.71, "r²SCAN": -5.5}, {"member": "a dangling bond on Si, backed by two Si and one Ge, at H104, 0.6 Å into the Si₀.₅Ge₀.₅ from interface 1, the upper (001) face of Si₀.₅Ge₀.₅ under SiO₂", "note": "At mid-gap HSE06 has the charge −1 when bare, and 0 with the passivant. The stack was built round an H atom at this site, so a larger passivant may have less room than one that was there as the insulator grew.", "HSE06": -4.83, "HISS": -5.14, "r²SCAN": -4.82}, {"member": "a dangling bond on Si, backed by two Si and one Ge, at H116, 0.6 Å into the Si₀.₅Ge₀.₅ from interface 4, the lower (001) face of Si₀.₅Ge₀.₅ under SiO₂", "note": "At mid-gap HSE06 has the charge −1 when bare, and 0 with the passivant. The stack was built round an H atom at this site, so a larger passivant may have less room than one that was there as the insulator grew.", "HSE06": -4.49, "HISS": -4.84, "r²SCAN": -4.53}], "agreement": {"margin": 0.05, "all methods": {"on_each_member's_sign": {"agree": 4, "disagree": 0}, "on_each_pair's_order": {"agree": 6, "disagree": 0}}, "HISS against HSE06": {"on_each_member's_sign": {"agree": 4, "disagree": 0}, "on_each_pair's_order": {"agree": 6, "disagree": 0}, "mean_difference": -0.295, "mean_absolute_difference_as_percent_of_the_mean_size": 5.9, "mean_absolute_difference_in_changes_between_members_as_percent_of_their_mean_size": 9.8}, "r²SCAN against HSE06": {"on_each_member's_sign": {"agree": 4, "disagree": 0}, "on_each_pair's_order": {"agree": 6, "disagree": 0}, "mean_difference": -0.045, "mean_absolute_difference_as_percent_of_the_mean_size": 1.0, "mean_absolute_difference_in_changes_between_members_as_percent_of_their_mean_size": 10.5}}}]}